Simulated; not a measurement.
{"formula": "CuP2Se6", "space_group": "C2/c", "property": "orbital make-up of the electronic states", "method": {"name": "r²SCAN+rVV10, with Löwdin's projections of the states", "program": "our DFT code", "known_error": "In our tests on 61 crystals, our DFT code and VASP agreed within 0.05 eV on a centre and 1 point on a share nine times in ten, but another choice of orbitals often changes a share by 10 to 60% of itself, and typically moves a centre by 0.1 eV, or by 0.3 for an early metal's d and 0.7 for a metal's p."}, "notes": ["Our DFT code projects the states on free atoms' orbitals, made orthogonal by Löwdin's method, and our own script averages over energy, so counts and shares are approximate.", "A shell's centre is the mean energy of the middle 80% of its filled states, over all its element's atoms, and its marks are the means around their 10% and 90% points. Its count includes its share of the bonds, so a formally empty shell has one too.", "Energies are from the Fermi level, and states are counted down to −12 eV, or −17 for P 3p and Se 4p. A shell may have gaps between its marks, so its centre is a mean and needn't be a level. Weight in a distant band can pull a mark far out, and the centre too.", "Densities of states are of both spins, and are converged to about 5%, except beside narrow peaks and in dips. Those at the Fermi level are averaged over about 0.1 eV, so beside a steep edge they take in its tail.", "The rest of the states lies in shells that aren't named, such as most elements' outer s, or in no orbital, as between the atoms. Most metals' empty p shells aren't projected on, so their neighbours' counts and shares take in part of that weight.", "These states are calculated without spin–orbit coupling, which would split Se 4p."], "structure": {"cell": {"a": 12.607, "b": 13.02, "c": 5.882, "beta": 116.31}, "sites": [["Cu", "4e", 0, 0.2102, 0.25], ["P", "8f", 0.2161, 0.416, 0.2938], ["Se", "8f", 0.0941, 0.0885, 0.5944], ["Se", "8f", 0.1294, 0.2775, 0.0926], ["Se", "8f", 0.146, 0.4307, 0.5882]], "relaxed_in": "r²SCAN+rVV10", "starting_structure": "a calculated one from the Alexandria database"}, "values": {"filled_shells": {"Cu 3d": {"electrons_per_atom": 9.7, "centre_eV": -2.14, "lower_mark_eV": -3.2, "upper_mark_eV": -0.7}, "P 3p": {"electrons_per_atom": 3.0, "centre_eV": null, "lower_mark_eV": null, "upper_mark_eV": -3.0}, "Se 4p": {"electrons_per_atom": 4.3, "centre_eV": -2.87, "lower_mark_eV": -6.7, "upper_mark_eV": -0.5}}, "states_at_the_fermi_level_per_eV_per_atom": 0.42, "mean_states_per_eV_per_atom_in_ranges_from_the_fermi_level": {"−1.5 to 0 eV": 0.79, "−0.3 to 0 eV": 0.66, "0 to 0.3 eV": 0.35, "0 to 1.5 eV": 0.079}, "shares_at_the_fermi_level_percent": {"Se 4p": 80, "Cu 3d": 15, "P 3p": 2, "the rest": 4}, "states_at_the_fermi_level_per_eV_per_atom_of_its_element": {"Cu 3d": 0.56, "P 3p": 0.035, "Se 4p": 0.51}}, "ground_state": {"method": "r²SCAN+rVV10", "program": "our DFT code", "energy_above_hull_meV_per_atom": 62, "magnetic_order": "none"}, "notes_on_the_results": {"notes": ["Part of P 3p lies far down, among the s bands, which pull its lower mark down to −13.6 eV, and can pull its centre too, which comes out at −6.72 eV, so neither is given as a value.", "Within 1.5 eV of the Fermi level the density of states, per eV and atom and averaged over about 0.1 eV, is highest (1.08) at −0.50 eV. Unaveraged, it is under 0.002, as in a gap or a very light band, from about +0.37 to +1.37 eV."]}, "run_times": {"this_property": ["Our DFT code, r²SCAN+rVV10 single point with density of states (18 atoms, 112 k-points, 832-point k-mesh for the density of states): 1.9 min on 16 vCPUs (Intel Xeon)."]}}